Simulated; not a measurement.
{"formula": "K3NaPu2O6", "space_group": "C2/c", "property": "relaxed structure and formation energy", "method": {"name": "r²SCAN+U (U = 1 eV on Pu)", "program": "dft", "known_error": "On 18 oxides and halides of Np and Pu in our tests, each left out of the fit of its elements' energies, it missed measured formation enthalpies by 0.04 eV per atom on average, but, partly against estimated enthalpies, it put some halides 0.05 to 0.27 too low."}, "notes": ["A learned potential took the relaxation's first steps, and DFT finished it. No distortion of lower symmetry was looked for, except any that an order of spins or orbitals brings, so the crystal may be unstable against one.", "The values with spin–orbit coupling rest on a further run, with no atom moved and the spins started along c. All the others leave it out.", "The hull is built from a list of measured and predicted phases of these elements, in the same method. Most of those were relaxed by a learned potential and then loosely by DFT, which in a few left the potential's cell as it was.", "The energies of the metals with a U, and of O₂, F₂ and Cl₂, each have a shift that is fitted to measured formation enthalpies.", "The density takes Pu's mass number as 244.", "A label such as K1 counts that element's sites, in the structure's order.", "The formation energy is relative to bcc K, bcc Na, Pu's fitted energy and O₂'s fitted energy.", "Our list of phases has no other structure of this formula, so none was compared.", "The moments on plutonium are the spins alone, without the orbital moment, which opposes the spin and is usually as large or larger. The real moments on plutonium, and their order, may be quite different, or they may vanish.", "Plutonium has no stable isotope, so this crystal is radioactive.", "The formation energy isn't corrected for spin–orbit coupling.", "In our tests on NpO₂ and PuO₂, the gap in r²SCAN+U was 0.9 to 1.4 eV too narrow (against the measured gaps in McCleskey et al., J. Appl. Phys. 113, 013515, 2013).", "r²SCAN+U can choose the wrong magnetic order, or give one to a crystal that really has none."], "caution": "Some of these results are doubtful; see the notes after them.", "structure": {"cell": {"a": 6.105, "b": 10.48, "c": 12.5, "beta": 99.37}, "sites": [["K", "4c", 0.25, 0.25, 0], ["K", "8f", 0.2325, 0.0778, 0.5], ["Na", "4e", 0, 0.9161, 0.25], ["Pu", "4e", 0, 0.2499, 0.25], ["Pu", "4e", 0, 0.5836, 0.25], ["O", "8f", 0.098, 0.4165, 0.1531], ["O", "8f", 0.1524, 0.0998, 0.1551], ["O", "8f", 0.1528, 0.2675, 0.654]], "relaxed_in": "r²SCAN+U (U = 1 eV on Pu)", "before_relaxation": {"source": "a guess, made by putting other elements into another crystal's structure, and relaxing or resizing it with learned potentials", "space_group": "C2/c", "cell": {"a": 6.049, "b": 10.48, "c": 12.447, "beta": 99.34}, "sites": [["K", "4c", 0.25, 0.25, 0], ["K", "8f", 0.2343, 0.0782, 0.4999], ["Na", "4e", 0, 0.9164, 0.25], ["Pu", "4e", 0, 0.2505, 0.25], ["Pu", "4e", 0, 0.5833, 0.25], ["O", "8f", 0.1005, 0.4164, 0.154], ["O", "8f", 0.1509, 0.0991, 0.1556], ["O", "8f", 0.151, 0.2667, 0.6544]]}}, "values": {"formation_energy_eV_per_atom": -2.616, "energy_above_hull_meV_per_atom": 0, "band_gap_eV": 1.45, "gap_is_direct": false, "least_direct_gap_eV": 1.56, "density_g_per_cm3": 6.1, "volume_Å3_per_atom": 16.44, "magnetic_order": "ferromagnetic", "kind_of_order_is_decided_in_this_method": false, "net_moment_μB_per_formula_unit": 8.0, "band_gap_with_spin_orbit_eV": 1.38, "dimensions_of_bonding": 3, "is_polar": false, "nearest_neighbours_Å": {"Pu–O": 2.26, "Na–O": 2.52, "K–O": 2.64}, "neighbours": {"K1 and K2": "6 O at 2.64 to 2.87 Å [KO₆ octahedron, angles 73 to 108°]", "Na": "6 O (4 at 2.52 and 2 at 2.55 Å) [NaO₆ octahedron, angles 80 to 100°]", "Pu1 and Pu2": "6 O at 2.26 to 2.27 Å [PuO₆ octahedron, angles 78 to 96°]", "O1, O2 and O3": "2 Pu at 2.26 to 2.27 Å (101 to 102° apart), 1 Na at 2.52 to 2.55 Å and 3 K at 2.64 to 2.87 Å"}, "shortest_distances_of_other_pairs_Å": {"K–K": 3.27, "Na–Pu": 3.48, "Pu–Pu": 3.5, "K–Na": 3.63, "K–Pu": 3.69}, "lowest_mixture_of_other_formulas": [{"formula": "K2PuO3", "space_group": "C2/c", "share_of_atoms": 0.75, "formation_energy_eV_per_atom": -2.594, "structure_is_by_analogy": true}, {"formula": "Na2PuO3", "space_group": "C2/c", "share_of_atoms": 0.25, "formation_energy_eV_per_atom": -2.634, "structure_is_by_analogy": true}], "energy_above_that_mixture_meV_per_atom": -11}, "notes_on_the_results": {"notes": ["Through its 6 O, Na shares edges with 6 Pu. Through its 6 O, each Pu shares edges with 3 Na and 3 Pu. That count leaves out K.", "The relaxed crystal is itself among the listed phases, one built by analogy with a form of K₃NaTh₂O₆.", "The magnetic order is undecided, since the lowest states are too close to rank with confidence.", "Occupations of the f shells' natural orbitals, out of 1 for each spin, with U = 1 eV on Pu: Pu1, majority 0.99 × 2, 0.98 × 2, 0.18, 0.16, 0.14 and minority 0.13, 0.10 × 2, 0.05, 0.04 × 2, 0.00; Pu2, majority 0.99 × 2, 0.98 × 2, 0.18, 0.16, 0.14 and minority 0.13, 0.10 × 2, 0.05, 0.04 × 2, 0.00. These 5f orbitals are found without spin–orbit coupling, which would mix them, so the real states are combinations of them.", "The electrons with a U may settle in several states, and this is the lowest that a search found in this cell.", "The band gap is indirect, from the zone-boundary point k = (0.5, 0.5, −0.5) to Γ. Both edges of the gap belong to the majority spin. The least direct gap within one spin lies at a point near k = (0.46, 0.39, −0.46). Here k is in the reciprocal axes of the conventional cell."]}, "run_times": {"relaxation_and_ground_state": ["The learned potential PET-OMat, first guess at the structure, which DFT may not use (24 atoms): 13 s on 4 vCPUs (AMD EPYC).", "r²SCAN+U single point, 33 runs (spin-polarised): from 14 s (24 atoms, 32 k-points, light settings) to 19 min (48 atoms, 16 k-points, light settings) on 16 vCPUs, summing to 68 min.", "r²SCAN+U single point (96 atoms, 24 k-points, spin-polarised): 8.9 min on 32 vCPUs (Intel Xeon).", "r²SCAN+U single point, 2 runs (24 atoms, 12 k-points, spin-polarised, light settings): 26 to 39 s each on 4 vCPUs.", "r²SCAN+U search for the lowest filling of the orbitals, 2 runs (24 atoms, 9 k-points, spin-polarised, light settings): 34 to 48 s each on 4 vCPUs.", "r²SCAN+U relaxation (24 atoms, 30 k-points, spin-polarised, 7 steps): 2.5 min on 16 vCPUs (Intel Xeon).", "r²SCAN+U single point with band energies, 4 runs (24 atoms, spin-polarised): from 27 s (16 k-points, bands at 16 k-points) to 2.3 min (96 k-points, bands at 81 k-points) on 16 vCPUs, summing to 5.2 min.", "r²SCAN+U+SOC single point with band energies (24 atoms, 16 k-points, bands at 16 k-points): 3.3 min on 16 vCPUs (AMD EPYC).", "Together these used 26 vCPU-hours."]}}